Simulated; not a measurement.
{"step": "CH2CCHCC* → CHCCHCC* + H*", "face": "ScSi(010)", "about": "Part of a network of reactions for the thermal atomic layer deposition of ScSi on itself. The slab was cut from the crystal at rev-vdW-DF2's lattice (a = 3.975, b = 9.870, c = 3.658 Å), and is 7.6 Å thick, with its lowest 50% of atoms held and Sc and Si outermost. In rev-vdW-DF2 it had the lowest surface energy of 26 endings of 9 low-index faces that aren't polar, each in its smallest cell, at chemical potentials midway between those of the film's equilibria with its two neighbouring solids. In rev-vdW-DF2's tests of this slab with Cl, CO and an adatom, a finer k-mesh than the energies' moved an energy of adsorption by up to 0.01 eV (0.6%), a wider cell (where the site was the same) by 0.007 eV (0.3%), and more held layers by 0.02 eV (1.1%), where the percentages are of those energies' mean size. Its low work function can bring the program's warning of density in the vacuum, but 7.5 Å more vacuum moved the energies of HN(CH₃)₂, CH₃ and Br by at most 0.001 eV (0.1% of their binding).", "method": "Plane-wave PAW DFT in our DFT code. rev-vdW-DF2 made the structures and vibrations, from starts that learned potentials proposed, and r²SCAN+rVV10, optB88-vdW and RPBE are single points on those structures. optB88-vdW is close kin to rev-vdW-DF2, so their agreement shows little, and RPBE has no dispersion, so it binds large fragments too weakly. A star marks what is adsorbed. Each fragment is alone in its cell on a clean face, where a film that grows is crowded and rough. Energies are electronic, with no zero-point energy unless they say so. The slab is Sc32Si32, with its lowest 32 atoms held, in a cell of 1.16 nm² by 25 Å, with a dipole correction. Its k-mesh is 2×2 shifted for structures and 3×3 for energies, which are extrapolated from a Gaussian smearing of 0.2 eV. Each energy had a search for lower electronic states. rev-vdW-DF2's also tested for a magnet, and the other methods have spin only where it found one. Wavenumbers are with the slab held still, so by the reduced mass the stretch of a bond to one of its atoms is too low, by up to about half where that atom is much the lighter. Reactants and products are each at their lowest found, and apart, from runs that aren't among those timed here. Atoms count as bonded within 1.22 times the sum of their covalent radii plus 0.1 Å, and hollows of different stacking aren't told apart.", "search": "The learned potential PET-MAD began 18 scans and 40 guesses with the bonds half made, and refined the lowest, which it also tried at 24 other places. Another learned potential climbed from 32 copies of the lowest tops. DFT tried 1 of the lowest paths, and a lower one may exist. Moves between sites and conformers are taken to be faster than the step. One calculator jumped between all these structures, which is the likely cause of any warning on its trajectory's energy.", "known_errors": ["Against 15 barriers of small molecules on Ru, Rh, Ir and NiAl, derived from measurements (three are those of functionals that match molecular beams, one of them RPBE), the mean absolute error was 0.41 eV (46% of the mean size) in rev-vdW-DF2, 0.50 (55%) in r²SCAN+rVV10, 0.35 (39%) in optB88-vdW and 0.16 (18%) in RPBE. On average rev-vdW-DF2 put the 7 from the gas 0.56 eV (77%) too low, the 5 splittings on the surface 0.29 eV (31%) too low and the 3 recombinations 0.28 eV (22%) too high. In rev-vdW-DF2, 29 differences between them of over 0.2 eV (0.87 on average) were 58% off, and 86% had the right sign. So rev-vdW-DF2 missed our pass mark (0.2 eV and 25%, with differences under 50% off and 85% right in sign). RPBE met it. Trends between faces are barely tested. No measured case had a halogen, a precursor or a large ligand, or was on Mo or a silicide.", "A random 162 steps were searched again on PET-MAD alone, about three times as hard and from another seed. In rev-vdW-DF2 its top was over 0.1 eV lower (about 14% of a typical barrier) in 24, and that much higher in 11. Only 10 of the lower ones were converged saddles that lead to the products, and those were at most 0.5 eV lower.", "As a test of the program alone, VASP made r²SCAN+rVV10 single points on the same structures for 1099 steps of smaller fragments without spin. Its barriers differed from our DFT code's by a mean 0.004 eV (0.6% of their mean size), and by at most 0.03."], "outcome": "The top is a saddle that was converged on DFT's forces, with a negative curvature along its mode. DFT relaxations from its two sides gave the structures before and after it. Those could stop at 0.05 eV/Å, so either may be a shelf and no true minimum.", "top_above_the_reactants_eV": {"rev-vdW-DF2": 1.05, "r²SCAN+rVV10": 1.13, "optB88-vdW": 1.0, "RPBE": 1.02, "range": "0.13 eV, 12% of their mean size (0.13 eV without RPBE)"}, "reaction_energy_eV": {"rev-vdW-DF2": 0.14, "r²SCAN+rVV10": 0.13, "optB88-vdW": 0.11, "RPBE": 0.18, "range": "0.07 eV, 50% of their mean size (0.03 eV without RPBE)", "signs": "agree"}, "rates": {"about": "By transition-state theory, at kT/h over the highest in free energy of the top and the two sides, with no tunnelling, diffusion or count of equivalent paths. Where two fragments meet, a constant is per site, and is to be multiplied by both coverages. The adsorbate's atoms vibrate harmonically on a rigid slab, with imaginary modes and those under 50 cm⁻¹ raised to that, which understates the entropy of what is loosely bound.", "°C": [200, 300, 400], "forward": {"rev-vdW-DF2_zero_point_change_to_the_top_eV": -0.19, "rev-vdW-DF2_prefactor_over_the_top_at_300_°C_per_s": "8.3e+12", "log10_rate_constant_per_s": {"rev-vdW-DF2": [3.7, 5.4, 6.6], "r²SCAN+rVV10": [2.8, 4.6, 5.9], "optB88-vdW": [4.1, 5.7, 6.9], "RPBE": [4.0, 5.6, 6.8], "range": [1.3, 1.1, 1.0], "range_without_RPBE": [1.3, 1.1, 1.0]}}, "backward": {"rev-vdW-DF2_zero_point_change_to_the_top_eV": -0.02, "rev-vdW-DF2_prefactor_over_the_top_at_300_°C_per_s": "8.0e+12", "log10_rate_constant_per_s": {"rev-vdW-DF2": [3.4, 5.1, 6.3], "r²SCAN+rVV10": [2.4, 4.3, 5.6], "optB88-vdW": [3.5, 5.2, 6.4], "RPBE": [4.2, 5.7, 6.8], "range": [1.8, 1.4, 1.2], "range_without_RPBE": [1.1, 0.9, 0.8]}}}, "in_rev-vdW-DF2": {"apart": {"CH2CCHCC*": "C to 2 Sc and 1 Si; C to 2 Sc (×2); C to 1 Sc (×2)", "CHCCHCC*": "C to 2 Sc; C to 1 Sc (×2); C to 2 Sc and 1 Si (×2)", "H*": "H to 2 Sc"}, "along_the_path": {"before": {"eV_against_the_top_on_the_structures_mesh": -0.86, "parting_C6–H7_Å": 1.12, "bonded": "C to 2 Sc (×2); C to 1 Sc (×3)"}, "top": {"eV_against_the_top_on_the_structures_mesh": 0.0, "parting_C6–H7_Å": 1.74, "bonded": "C to 2 Sc (×3); C to 1 Sc (×2); H to 1 Sc"}, "after": {"eV_against_the_top_on_the_structures_mesh": -0.33, "parting_C6–H7_Å": 2.41, "bonded": "C to 2 Sc (×3); C to 1 Sc (×2); H to 2 Sc and 1 Si"}}, "at_the_top": {"bonds_to_the_slab_Å": {"C1–Sc(s)": [2.23, 2.48], "C2–Sc(s)": [2.32], "C3–Sc(s)": [2.45], "C5–Sc(s)": [2.27, 2.62], "C6–Sc(s)": [2.33, 2.41], "H7–Sc(s)": [1.99]}, "own_bonds_Å": {"C1–C2": 1.26, "C2–C3": 1.4, "C3–H4": 1.1, "C3–C5": 1.42, "C5–C6": 1.4, "C6–H8": 1.11}, "bader_charge_e": -2.48, "bader_charges_e": {"C1": -0.48, "C2": -0.5, "C3": -0.1, "H4": 0.02, "C5": -0.5, "C6": -0.53, "H7": -0.4, "H8": 0.01}, "work_function_eV": {"clean": 2.93, "with_it": 3.78}, "d_band_centre_of_the_bonded_atoms_when_clean_eV": 1.38, "largest_move_of_a_slab_atom_Å": 0.4, "wavenumbers_cm-1": "904i 144 176 194 259 275 303 327 363 444 519 545 607 730 758 957 1014 1079 1118 1260 1353 1883 2859 2963", "structure_Å": "C1 0.00 0.00 1.85; C2 -0.48 -1.03 2.41; C3 -0.95 -2.34 2.52; H4 -1.75 -2.58 3.24; C5 -0.40 -3.37 1.71; C6 -0.52 -4.77 1.80; H7 -2.15 -5.08 1.28; H8 -0.47 -5.19 2.82; Sc(s) 0.87 1.22 0.21; Sc(s) -1.34 -1.39 0.29; Sc(s) 1.17 -4.08 0.23; Sc(s) -1.10 -6.44 0.27"}}, "run_times": ["a search for a fragment's poses with the learned potential PET-MAD (72 atoms): 541 s on 16 vCPUs (AMD EPYC).", "a search for a step's saddles with the learned potential PET-MAD (72 atoms): 649 s on 16 vCPUs (Intel Xeon).", "rev-vdW-DF2 search for a saddle and its ends in our DFT code, with the learned potential PET-MAD choosing the steps (72 atoms): 429 s on 16 vCPUs (AMD EPYC).", "rev-vdW-DF2 relaxation of a slab in our DFT code (64 atoms): 66 s on 16 vCPUs (Intel Xeon).", "rev-vdW-DF2 single point on a slab in our DFT code, with a search for lower electronic states, 3 runs (64 to 72 atoms): 26 to 279 s each on 16 vCPUs (AMD EPYC, Intel Xeon).", "r²SCAN+rVV10 single point on a slab in our DFT code, with a search for lower electronic states, 2 runs (64 to 72 atoms): 99 to 189 s each on 16 vCPUs (AMD EPYC, Intel Xeon).", "optB88-vdW single point on a slab in our DFT code, with a search for lower electronic states, 2 runs (64 to 72 atoms): 34 to 47 s each on 16 vCPUs (AMD EPYC).", "RPBE single point on a slab in our DFT code, with a search for lower electronic states, 2 runs (64 to 72 atoms): 36 to 48 s each on 16 vCPUs (AMD EPYC, Intel Xeon).", "searches for saddles and their ends with a learned potential, and not DFT (72 atoms): 17 s on one shared H100.", "rev-vdW-DF2 force constants of an adsorbate by finite differences in our DFT code, 2 runs (72 atoms): 379 to 683 s each on 16 vCPUs (AMD EPYC)."]}